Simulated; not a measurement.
{"formula": "Ca4Rh7Sb6", "space_group": "Im-3m", "property": "electric field gradients and quadrupole couplings", "method": {"name": "r²SCAN", "program": "dft", "known_error": "In our tests on 74 crystals, 83 quadrupole couplings of various elements lay typically 10% from the measured ones, and within 25% four times in five, though small ones can be far off."}, "notes": ["The gradients are for atoms at rest. Vzz is the tensor's principal value of largest size. A coupling is the size of eQVzz/h, for the isotope's tabulated quadrupole moment Q (Stone, IAEA, INDC(NDS)-0833, 2021). A site's number counts its element's sites in the structure's order.", "Spin–orbit coupling is left out, which can move the gradients at and beside Sb. In our tests it moved some heavy elements' by next to nothing, and Bi's in Bi₂Se₃ by over half."], "caution": "Some of these results are doubtful; see the notes after them.", "values": {"sites": {"Ca": {"Vzz_1e21_V_per_m2": 4.74, "asymmetry": 0.0, "isotope": "43Ca", "quadrupole_coupling_size_MHz": 4.68, "highest_NQR_line_MHz": 1.0}, "Rh1": {"Vzz_1e21_V_per_m2": 0.0}, "Rh2": {"Vzz_1e21_V_per_m2": 3.32, "asymmetry": 0.0}, "Sb": {"Vzz_1e21_V_per_m2": 6.82, "asymmetry": 0.0, "Vzz_axis": "along ⟨100⟩ (towards a neighbouring Rh)", "isotope": "121Sb", "quadrupole_coupling_size_MHz": 89.6, "highest_NQR_line_MHz": 26.9}}}, "structure": {"cell": {"a": 8.745}, "sites": [["Ca", "8c", 0.25, 0.25, 0.25], ["Rh", "2a", 0, 0, 0], ["Rh", "12d", 0.25, 0, 0.5], ["Sb", "12e", 0.32, 0, 0]], "relaxed_in": "r²SCAN", "starting_structure": "a calculated one from the Alexandria database"}, "ground_state": {"method": "r²SCAN", "program": "dft", "energy_above_hull_meV_per_atom": 0, "magnetic_order": "none"}, "notes_on_the_results": {"notes": ["Among the atoms of Sb, Vzz lies along 3 different directions.", "By Löwdin's projections, Sb's p orbital along the axis of Vzz holds 1.11 electrons, and the two across it 1.19 each on average. These counts move charge from anions to cations, so they compare only between sites with like neighbours, and to about 0.03 electron. In our tests an imbalance of under 0.2 electron followed the gradient poorly.", "At Ca and Rh2, a coarser mesh of k-points may change the gradient by up to a quarter, or by 0.04 × 10²¹ V/m² where it is small."]}, "run_times": {"this_property": ["r²SCAN single point with electric field gradients (17 atoms, 9×9×9 k-mesh): 9 s on 16 vCPUs (AMD EPYC).", "r²SCAN single point with electric field gradients (17 atoms, 7×7×7 k-mesh): 18 s on 4 vCPUs (AMD EPYC).", "r²SCAN single point (17 atoms, 7×7×7 k-mesh): 27 s on 4 vCPUs (AMD EPYC).", "Together these used 5.4 vCPU-minutes."]}}